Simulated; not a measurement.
{"formula": "YSb3S6", "space_group": "P2_1/m", "property": "lattice thermal conductivity", "of": {"temperature_K": 300}, "method": {"name": "the phonons' Boltzmann equation with three-phonon, four-phonon and isotope scattering, and wave-like tunnelling between branches, on forces from r²SCAN+rVV10", "program": "The DFT code, phono3py 4.13 and FourPhonon 1.3, with our own scripts for the force constants", "known_error": "In our test of r²SCAN+rVV10 near 300 K on 14 crystals of layers or chains, and none of molecules, it was typically a factor of 1.4 from the measured value, and mostly too high."}, "notes": ["The crystal is taken as perfectly ordered, and any mixing of its elements on one kind of site, as in a solid solution, would usually lower the conductivity, and greatly if their masses differ widely.", "The conductivity is a mean over directions, for the perfect lattice as it is at 0 K, whether or not that survives to this temperature.", "The force constants were fitted to the forces in 70 randomly displaced supercells, with Born charges found by perturbation theory with r²SCAN.", "The strongest bonds set the cubic forces' share, which says little of a loosely held atom.", "The carriers' medians are weighted by the heat that each mode carries, and that of the free path needn't be the product of the other two. These medians follow whichever modes still carry the heat, so more scattering can raise them.", "The carriers' speed along a direction is only its part that way, and the figures that name no direction are of the mean.", "Branches are counted from the lowest at each wavevector.", "The phonons' mesh has 325 wavevectors, and a listed mode's share of the heat is that of all its equivalent wavevectors together. The modes nearest Γ also stand for the longer waves that the mesh misses, so their shares, and those of the lowest frequencies, depend on the mesh.", "Tunnelling between branches is in the conductivity, and is left out of the shares of the heat and of the medians.", "An element's sites are numbered in the order in which the structure lists them.", "Wavevectors q are in the reciprocal axes of the conventional cell.", "The values leave out spin–orbit coupling.", "The remaining notes are on the crystal's structure and ground state.", "Without spin–orbit coupling, a narrow gap in r²SCAN+rVV10 of a compound of Sb, Te, Hg or Tl can be too wide as well as too narrow."], "caution": "Some of these results are doubtful; see the notes after them.", "structure": {"cell": {"a": 11.206, "b": 3.812, "c": 11.558, "beta": 98.69}, "sites": [["Y", "2e", 0.1843, 0.25, 0.0234], ["Sb", "2e", 0.3364, 0.25, 0.4092], ["Sb", "2e", 0.5785, 0.25, 0.1653], ["Sb", "2e", 0.9799, 0.25, 0.7054], ["S", "2e", 0.1178, 0.25, 0.4405], ["S", "2e", 0.2724, 0.25, 0.7925], ["S", "2e", 0.6259, 0.25, 0.4471], ["S", "2e", 0.6236, 0.25, 0.9643], ["S", "2e", 0.793, 0.25, 0.7915], ["S", "2e", 0.9573, 0.25, 0.1101]], "relaxed_in": "r²SCAN+rVV10", "starting_structure": "a calculated one from the Alexandria database"}, "values": {"conductivity_W_per_m_K": 1.7, "conductivity_by_axis_W_per_m_K": {"a": 0.97, "b": 3.1, "c": 0.85}, "principal_conductivities_W_per_m_K": [0.83, 1.0, 3.1], "isotopically_pure_conductivity_W_per_m_K": 1.7, "conductivity_in_100_nm_grains_W_per_m_K": 1.3, "conductivity_by_axis_within_one_100_nm_grain_W_per_m_K": {"a": 0.7, "b": 2.5, "c": 0.57}, "frequency_below_which_heat_is_carried_in_100_nm_grains_cm-1": {"50%": 43, "90%": 127}, "percent_of_heat_by_the_lowest_three_branches_in_100_nm_grains": 48, "lattice_thermal_diffusivity_mm2_per_s": 1.1, "isochoric_heat_capacity_MJ_per_m3_K": 1.57, "heat_carriers": {"median_free_path_nm": 25, "median_speed_km_per_s": 2.1, "median_lifetime_ps": 12, "percent_of_heat_capacity_that_carries_half_the_heat": 0.67}, "heat_carriers_along_the_best_direction": {"median_speed_km_per_s": 1.8, "median_lifetime_ps": 6.3, "percent_of_heat_capacity_that_carries_half_the_heat": 1.1}, "heat_carriers_along_the_worst_direction": {"median_speed_km_per_s": 1.5, "median_lifetime_ps": 36, "percent_of_heat_capacity_that_carries_half_the_heat": 0.08}, "frequency_below_which_heat_is_carried_cm-1": {"50%": 36, "90%": 104}, "percent_of_heat_by_frequency_cm-1": {"0 to 20": 23, "20 to 40": 36, "40 to 60": 11, "60 to 80": 12, "80 to 100": 7, "100 to 120": 3, "120 to 140": 1, "140 to 160": 1, "160 to 180": 1, "over 180": 4}, "percent_of_heat_by_branch": {"1": 24, "2": 16, "3": 21, "4": 3, "5": 3, "6": 2, "7 to 60": 31}, "modes_that_carry_the_most_heat": [{"branch": 3, "at": "q = (0, 1/13, 0)", "equivalent_wavevectors": 2, "frequency_cm-1": 33, "speed_km_per_s": 4.7, "lifetime_ps": 23, "percent_of_heat": 3.8}, {"branch": 3, "at": "q = (0, 1/13, 1/5)", "equivalent_wavevectors": 4, "frequency_cm-1": 36, "speed_km_per_s": 3.8, "lifetime_ps": 17, "percent_of_heat": 2.9}, {"branch": 3, "at": "q = (1/5, 1/13, −1/5)", "equivalent_wavevectors": 4, "frequency_cm-1": 38, "speed_km_per_s": 3.7, "lifetime_ps": 17, "percent_of_heat": 2.5}, {"branch": 3, "at": "q = (0, 0, 1/5)", "equivalent_wavevectors": 2, "frequency_cm-1": 18, "speed_km_per_s": 3.0, "lifetime_ps": 44, "percent_of_heat": 2.5}, {"branch": 1, "at": "q = (1/5, 0, 0)", "equivalent_wavevectors": 2, "frequency_cm-1": 10, "speed_km_per_s": 2.2, "lifetime_ps": 76, "percent_of_heat": 2.4}, {"branch": 3, "at": "q = (1/5, 0, 0)", "equivalent_wavevectors": 2, "frequency_cm-1": 22, "speed_km_per_s": 3.6, "lifetime_ps": 25, "percent_of_heat": 2.1}, {"branch": 1, "at": "q = (1/5, 1/13, 0)", "equivalent_wavevectors": 4, "frequency_cm-1": 17, "speed_km_per_s": 2.1, "lifetime_ps": 38, "percent_of_heat": 2.1}, {"branch": 1, "at": "q = (0, 1/13, 0)", "equivalent_wavevectors": 2, "frequency_cm-1": 15, "speed_km_per_s": 2.1, "lifetime_ps": 59, "percent_of_heat": 2.1}], "heat_capacity_weighted_anharmonic_linewidth_percent_of_frequency": 4.1, "cubic_forces_at_classical_thermal_displacements_percent_of_harmonic": 18, "four_phonon_percent_of_heat_carrying_phonons_scattering": 12, "tunnelling_percent_of_conductivity": 15}, "ground_state": {"method": "r²SCAN+rVV10", "program": "dft", "energy_above_hull_meV_per_atom": 4, "magnetic_order": "none"}, "notes_on_the_results": {"notes": ["The direction of the lowest principal value lies 21° from c.", "Across weak bonds the value is the least sure: in three layered crystals, other random supercells moved it by 11 to 24%, and the ratio of the best direction to the worst by up to 37%. The middle principal value, 1.01, may be too high, since 21% of it is tunnelling between modes, which this method overestimates across weakly bound chains or molecules.", "The conductivity would be 15% higher without four-phonon scattering, and 1% lower in the relaxation-time approximation.", "Our own correction for the longest sound waves, which phono3py's mesh samples poorly, gives 14% of the conductivity.", "The grains' walls are taken to scatter every phonon. The conductivity in grains includes 0.25 W/(m K) of tunnelling, which was calculated again with the walls' scattering added to the modes' widths. The values by axis within one grain include tunnelling.", "Tunnelling isn't calculated again for the mean values without four-phonon scattering and with one isotope of each element, but is held at 0.25 W/(m K).", "By the fitted force constants, the lowest optical mode at Γ is 33 cm⁻¹, moving the atoms mostly along b, with 93% of its kinetic energy on Sb (89% on Sb3); and the lowest mode of the waves that double the cell, at q = (1/2, 0, 0), is 23 cm⁻¹, moving the atoms mostly along c, with 53% of its kinetic energy on Sb (28% on Sb3 and 16% on Sb2), 31% on S and 16% on Y. Under 40 cm⁻¹ the fit can be off by tens of cm⁻¹, and can hide a weak instability. A mode can be low because its atoms are heavy, so these shares needn't show which atom is held most loosely.", "At 300 K its phonons are strongly damped. Heat then also shifts their frequencies, which is left out, and can change the value by a third or more.", "A separate calculation of its harmonic spectrum, by frozen waves, found no imaginary mode at its own wavevectors."]}, "run_times": {"this_property": ["Drawing of randomly displaced supercells: 2 s on 4 vCPUs (AMD EPYC).", "r²SCAN+rVV10 single point, 74 runs: from 11 s (60 atoms, 2×2×2 k-mesh) to 52 s (100 atoms, 2×2×2 k-mesh) on 16 vCPUs, summing to 30 min.", "r²SCAN DFPT permittivity and Born charges with their ground state (20 atoms, 48 k-points, further k-points of its own for the field's response): 88 s on 16 vCPUs (AMD EPYC).", "phono3py and FourPhonon, phonon Boltzmann transport with three-phonon scattering and randomly sampled four-phonon processes, after a fit of force constants to given forces (20 atoms, 325 three-phonon q-points): 7.4 min on 16 vCPUs (AMD EPYC).", "Together these used 10 vCPU-hours."]}}